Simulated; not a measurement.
{"formula": "Bi4O3(BO3)2", "space_group": "P2_1/c", "property": "phonon spectrum", "method": {"name": "harmonic phonons by finite displacements in r²SCAN", "program": "The DFT code for the forces and phonopy 4.13 for the interpolation, with our own scripts for the force constants and sums", "known_error": "In our tests of r²SCAN on insulators without moments, the highest optical frequency at Γ, without any longitudinal shift, was typically 1.3% from the measured one (91 crystals) and the entropy at 298 K 1.2% (62), with nine in ten within about 6 and 4%, but one soft polar mode was 30% too low."}, "notes": ["The force constants are from frozen waves at 8 distinct wavevectors, on a superlattice that is at least 13 Å across.", "The LO–TO splitting is from Born charges and ε∞ found by perturbation theory with r²SCAN.", "The optical frequencies at Γ are without the shift of the longitudinal modes.", "The sums over the modes are given whether or not the crystal survives to each temperature, and leave out anharmonicity and thermal expansion.", "An instability between the calculated wavevectors could be missed, as could a weak one to a uniform strain.", "The Debye temperature is that of a Debye spectrum with the same mean frequency, and can lie far from the usual one, which rests on the sound waves.", "The dispersion's lines are in the reciprocal axes of the conventional cell, and run from Γ up to the wave that doubles the primitive cell. A point with * is interpolated, which is least sure for the lowest branches, and can make a real mode imaginary. At ζ = 0 the longitudinal modes have their shift for that direction. Only the lowest and the highest modes are listed, and … stands for the rest.", "Wavevectors q are in the reciprocal axes of the conventional cell.", "The vibrations are calculated without spin–orbit coupling, which can shift them with such heavy atoms.", "The remaining notes are on the crystal's structure and ground state.", "With spin–orbit coupling a gap in r²SCAN is usually too narrow, so it needn't be nearer the real one than the gap without."], "caution": "The crystal's structure or ground state is in some doubt; see the notes after the results.", "values": {"has_imaginary_modes": false, "highest_frequency_cm-1": 1330, "optical_frequencies_at_gamma_cm-1": [37, 40, 43, 46, 46, 52, 52, 58, 58, 59, 61, 64, 66, 66, 69, 71, 74, 74, 77, 77, 79, 79, 82, 83, 85, 88, 88, 89, 96, 96, 99, 102, 102, 108, 114, 114, 118, 119, 124, 129, 130, 135, 137, 139, 140, 142, 143, 146, 151, 151, 153, 153, 156, 158, 159, 162, 163, 164, 164, 165, 167, 173, 176, 177, 178, 183, 185, 188, 196, 196, 197, 201, 201, 203, 207, 212, 214, 216, 217, 223, 223, 227, 231, 242, 244, 252, 254, 259, 261, 266, 267, 269, 280, 288, 296, 297, 297, 304, 306, 314, 324, 330, 332, 360, 366, 366, 370, 383, 394, 397, 402, 420, 420, 424, 430, 431, 437, 468, 469, 471, 481, 513, 515, 515, 517, 528, 528, 528, 537, 571, 575, 576, 580, 580, 584, 585, 590, 607, 608, 611, 613, 621, 627, 630, 630, 691, 691, 691, 691, 727, 728, 729, 730, 905, 907, 907, 909, 921, 922, 922, 923, 1184, 1186, 1186, 1187, 1202, 1210, 1210, 1216, 1252, 1255, 1259, 1272, 1277, 1303, 1313, 1326], "highest_longitudinal_frequency_at_gamma_cm-1": 1330, "frequencies_at_zone_boundary_cm-1": {"q = (1/2, 0, 0)": [27, 27, 29, 32, 44, 46, 46, 47, 49, 52, 55, 57, 58, 64, 64, 65, 69, 69, 71, 71, 74, 74, 76, 77, 78, 80, 84, 86, 87, 87, 93, 97, 99, 101, 103, 106, 107, 112, 115, 117, 119, 120, 129, 129, 133, 138, 140, 141, 143, 143, 144, 148, 149, 151, 154, 155, 155, 160, 162, 165, 165, 166, 170, 171, 174, 176, 177, 181, 184, 184, 193, 195, 198, 200, 200, 205, 207, 210, 212, 220, 220, 220, 222, 226, 234, 235, 239, 247, 257, 261, 261, 264, 268, 271, 276, 286, 288, 294, 297, 301, 305, 309, 310, 316, 334, 347, 358, 372, 383, 391, 393, 397, 398, 399, 419, 425, 426, 428, 430, 437, 471, 475, 480, 490, 510, 512, 515, 519, 525, 531, 538, 540, 570, 575, 575, 579, 580, 586, 589, 589, 607, 609, 610, 614, 622, 623, 629, 631, 691, 691, 692, 692, 727, 728, 729, 730, 906, 907, 908, 908, 921, 922, 922, 923, 1183, 1187, 1190, 1191, 1207, 1215, 1215, 1223, 1258, 1259, 1260, 1269, 1299, 1302, 1316, 1319], "q = (0, 0, 1/2)": [28, 28, 30, 30, 44, 44, 51, 51, 52, 52, 55, 55, 59, 59, 63, 63, 69, 69, 73, 73, 75, 75, 79, 79, 81, 81, 86, 86, 88, 88, 93, 93, 98, 98, 106, 106, 108, 108, 118, 118, 125, 125, 127, 127, 132, 132, 139, 139, 147, 147, 148, 148, 149, 149, 156, 156, 160, 160, 162, 162, 165, 165, 167, 167, 172, 172, 178, 178, 183, 183, 193, 193, 197, 197, 201, 201, 208, 208, 218, 218, 220, 220, 224, 224, 231, 231, 240, 240, 249, 249, 260, 260, 266, 266, 286, 286, 291, 291, 304, 304, 314, 314, 323, 323, 340, 340, 360, 360, 373, 373, 388, 388, 400, 400, 422, 422, 429, 429, 436, 436, 470, 470, 484, 484, 513, 513, 522, 522, 529, 529, 539, 539, 572, 572, 578, 578, 582, 582, 587, 587, 610, 610, 613, 613, 625, 625, 629, 629, 691, 691, 691, 691, 728, 728, 729, 729, 906, 906, 908, 908, 921, 921, 922, 922, 1185, 1185, 1187, 1187, 1212, 1212, 1217, 1217, 1255, 1255, 1272, 1272, 1306, 1306, 1323, 1323], "q = (1/2, 0, 1/2)": [33, 33, 38, 38, 41, 41, 45, 45, 55, 55, 57, 57, 59, 59, 64, 64, 67, 67, 69, 69, 75, 75, 79, 79, 84, 84, 87, 87, 93, 93, 95, 95, 99, 99, 107, 107, 108, 108, 116, 116, 120, 120, 123, 123, 134, 134, 140, 140, 144, 144, 147, 147, 153, 153, 154, 154, 157, 157, 160, 160, 166, 166, 168, 168, 170, 170, 175, 175, 186, 186, 192, 192, 196, 196, 202, 202, 206, 206, 218, 218, 222, 222, 226, 226, 233, 233, 244, 244, 249, 249, 259, 259, 277, 277, 282, 282, 289, 289, 301, 301, 312, 312, 317, 317, 332, 332, 372, 372, 388, 388, 389, 389, 405, 405, 425, 425, 427, 427, 432, 432, 473, 473, 474, 474, 511, 511, 520, 520, 531, 531, 540, 540, 571, 571, 576, 576, 582, 582, 588, 588, 608, 608, 613, 613, 625, 625, 626, 626, 691, 691, 692, 692, 728, 728, 729, 729, 907, 907, 907, 907, 921, 921, 922, 922, 1184, 1184, 1191, 1191, 1206, 1206, 1235, 1235, 1254, 1254, 1269, 1269, 1294, 1294, 1321, 1321], "q = (1/2, 1/2, 0)": [37, 37, 47, 47, 49, 49, 51, 51, 56, 56, 60, 60, 60, 60, 62, 62, 64, 64, 68, 68, 78, 78, 79, 79, 85, 85, 90, 90, 93, 93, 95, 95, 97, 97, 105, 105, 111, 111, 113, 113, 114, 114, 120, 120, 128, 128, 137, 137, 140, 140, 142, 142, 148, 148, 155, 155, 159, 159, 164, 164, 167, 167, 173, 173, 175, 175, 180, 180, 183, 183, 194, 194, 198, 198, 204, 204, 207, 207, 213, 213, 219, 219, 226, 226, 234, 234, 243, 243, 252, 252, 262, 262, 269, 269, 280, 280, 294, 294, 302, 302, 305, 305, 313, 313, 330, 330, 355, 355, 383, 383, 401, 401, 414, 414, 420, 420, 423, 423, 432, 432, 471, 471, 484, 484, 514, 514, 519, 519, 523, 523, 539, 539, 572, 572, 578, 578, 583, 583, 589, 589, 607, 607, 611, 611, 623, 623, 628, 628, 705, 705, 708, 708, 720, 720, 723, 723, 907, 907, 909, 909, 920, 920, 921, 921, 1184, 1184, 1194, 1194, 1206, 1206, 1208, 1208, 1254, 1254, 1268, 1268, 1286, 1286, 1303, 1303], "q = (0, 1/2, 1/2)": [38, 38, 44, 44, 50, 50, 53, 53, 57, 57, 58, 58, 62, 62, 62, 62, 69, 69, 69, 69, 74, 74, 79, 79, 81, 81, 88, 88, 91, 91, 95, 95, 99, 99, 103, 103, 105, 105, 109, 109, 116, 116, 123, 123, 132, 132, 134, 134, 136, 136, 148, 148, 148, 148, 151, 151, 161, 161, 167, 167, 168, 168, 168, 168, 176, 176, 183, 183, 184, 184, 189, 189, 201, 201, 207, 207, 212, 212, 216, 216, 228, 228, 230, 230, 235, 235, 238, 238, 244, 244, 268, 268, 269, 269, 272, 272, 286, 286, 302, 302, 305, 305, 324, 324, 330, 330, 349, 349, 378, 378, 406, 406, 409, 409, 418, 418, 427, 427, 440, 440, 469, 469, 481, 481, 513, 513, 519, 519, 525, 525, 540, 540, 572, 572, 576, 576, 584, 584, 586, 586, 609, 609, 609, 609, 626, 626, 627, 627, 706, 706, 707, 707, 722, 722, 722, 722, 908, 908, 908, 908, 920, 920, 921, 921, 1187, 1187, 1188, 1188, 1206, 1206, 1209, 1209, 1259, 1259, 1262, 1262, 1296, 1296, 1297, 1297], "q = (0, 1/2, 0)": [39, 39, 44, 44, 51, 51, 52, 52, 57, 57, 59, 59, 62, 62, 64, 64, 66, 66, 72, 72, 75, 75, 78, 78, 83, 83, 84, 84, 91, 91, 94, 94, 96, 96, 103, 103, 109, 109, 111, 111, 115, 115, 126, 126, 129, 129, 137, 137, 140, 140, 143, 143, 147, 147, 151, 151, 160, 160, 164, 164, 168, 168, 173, 173, 176, 176, 179, 179, 185, 185, 196, 196, 198, 198, 202, 202, 206, 206, 218, 218, 219, 219, 227, 227, 240, 240, 242, 242, 253, 253, 259, 259, 268, 268, 280, 280, 292, 292, 301, 301, 307, 307, 321, 321, 331, 331, 345, 345, 379, 379, 406, 406, 409, 409, 414, 414, 427, 427, 447, 447, 470, 470, 482, 482, 508, 508, 518, 518, 522, 522, 541, 541, 571, 571, 578, 578, 583, 583, 588, 588, 607, 607, 611, 611, 623, 623, 628, 628, 705, 705, 708, 708, 720, 720, 724, 724, 907, 907, 909, 909, 920, 920, 921, 921, 1185, 1185, 1190, 1190, 1206, 1206, 1207, 1207, 1252, 1252, 1267, 1267, 1288, 1288, 1304, 1304], "q = (1/2, 1/2, 1/2)": [40, 40, 43, 43, 49, 49, 51, 51, 53, 53, 56, 56, 61, 61, 64, 64, 65, 65, 74, 74, 75, 75, 80, 80, 86, 86, 90, 90, 93, 93, 93, 93, 97, 97, 103, 103, 105, 105, 111, 111, 120, 120, 123, 123, 126, 126, 133, 133, 136, 136, 147, 147, 149, 149, 157, 157, 159, 159, 164, 164, 165, 165, 172, 172, 174, 174, 177, 177, 186, 186, 197, 197, 201, 201, 201, 201, 207, 207, 217, 217, 227, 227, 227, 227, 232, 232, 242, 242, 246, 246, 264, 264, 271, 271, 277, 277, 291, 291, 294, 294, 308, 308, 323, 323, 323, 323, 354, 354, 385, 385, 399, 399, 417, 417, 417, 417, 427, 427, 427, 427, 469, 469, 484, 484, 516, 516, 518, 518, 530, 530, 536, 536, 573, 573, 575, 575, 585, 585, 586, 586, 608, 608, 609, 609, 627, 627, 627, 627, 706, 706, 706, 706, 721, 721, 721, 721, 908, 908, 908, 908, 921, 921, 921, 921, 1185, 1185, 1190, 1190, 1204, 1204, 1213, 1213, 1260, 1260, 1263, 1263, 1292, 1292, 1298, 1298]}, "dispersion_cm-1": {"(ζ, 0, 0)": {"ζ = 0": [0, 0, 0, 37, 40, 43, 45, 46, 52, 52, 57, 58, 61, 61, 64, 66, 66, 69, "…", 1272, 1299, 1303, 1313, 1326], "ζ = 1/4*": [15, 16, 29, 34, 41, 42, 44, 47, 52, 53, 54, 61, 61, 62, 63, "…", 1270, 1299, 1302, 1314, 1323], "ζ = 1/2": [27, 27, 29, 32, 44, 45, 46, 47, 49, 52, 55, 57, 58, 64, 64, "…", 1269, 1299, 1302, 1316, 1319]}, "(0, ζ, 0)": {"ζ = 0": [0, 0, 0, 37, 40, 44, 46, 49, 52, 57, 58, 59, 61, 64, 64, 66, 66, "…", 1272, 1277, 1303, 1321, 1326], "ζ = 1/4*": [26, 27, 36, 41, 44, 46, 49, 53, 54, 56, 56, 58, 61, 62, 63, "…", 1273, 1281, 1296, 1312, 1315], "ζ = 1/2": [39, 39, 44, 44, 51, 51, 52, 52, 57, 57, 59, 59, 62, 62, 64, 64, 66, 66, 72, 72, 75, 75, 78, 78, 83, 83, 84, 84, 91, 91, "…", 1207, 1207, 1252, 1252, 1267, 1267, 1288, 1288, 1304, 1304]}, "(0, 0, ζ)": {"ζ = 0": [0, 0, 0, 37, 40, 43, 45, 46, 52, 53, 57, 58, 60, 61, 64, 66, 66, "…", 1272, 1303, 1313, 1321, 1326], "ζ = 1/4*": [16, 16, 30, 37, 38, 42, 47, 48, 52, 53, 57, 58, 58, 61, 63, "…", 1272, 1303, 1311, 1322, 1325], "ζ = 1/2": [28, 28, 30, 30, 44, 44, 51, 51, 52, 52, 55, 55, 59, 59, 63, 63, 69, 69, 73, 73, 75, 75, 79, 79, 81, 81, 86, 86, 88, 88, "…", 1217, 1217, 1255, 1255, 1272, 1272, 1306, 1306, 1323, 1323]}}, "density_of_states": {"bin_width_cm-1": 100, "percent_of_modes": [19, 22, 14, 7, 7, 9, 6, 3, 0, 4, 0, 2, 5, 1]}, "mean_frequency_cm-1": 394, "mean_frequency_by_element_cm-1": {"Bi": 103, "B": 873, "O": 417}, "debye_temperature_of_the_mean_frequency_K": 755, "widest_gap_cm-1": 259, "branch_groups": [{"branches": 120, "range_cm-1": [0, 455], "kinetic_energy_percent": {"O": 57, "Bi": 40}}, {"branches": 4, "range_cm-1": [463, 501], "kinetic_energy_percent": {"O": 96}}, {"branches": 8, "range_cm-1": [507, 546], "kinetic_energy_percent": {"O": 96}}, {"branches": 8, "range_cm-1": [570, 590], "kinetic_energy_percent": {"O": 93}}, {"branches": 4, "range_cm-1": [606, 614], "kinetic_energy_percent": {"O": 94}}, {"branches": 4, "range_cm-1": [621, 631], "kinetic_energy_percent": {"O": 91}}, {"branches": 4, "range_cm-1": [691, 710], "kinetic_energy_percent": {"B": 78, "O": 22}}, {"branches": 4, "range_cm-1": [719, 730], "kinetic_energy_percent": {"B": 77, "O": 23}}, {"branches": 4, "range_cm-1": [905, 909], "kinetic_energy_percent": {"O": 100}}, {"branches": 4, "range_cm-1": [920, 923], "kinetic_energy_percent": {"O": 99}}, {"branches": 4, "range_cm-1": [1182, 1194], "kinetic_energy_percent": {"B": 74, "O": 26}}, {"branches": 12, "range_cm-1": [1202, 1330], "kinetic_energy_percent": {"B": 74, "O": 25}}], "zero_point_energy_meV_per_atom": 73.2, "vibrational_free_energy_meV_per_atom": {"50 K": 73, "100 K": 70, "200 K": 56, "298 K": 36, "600 K": -63, "1000 K": -248}, "vibrational_entropy_J_per_K_mol_atoms": {"50 K": 3.0, "100 K": 8.2, "200 K": 17.0, "298 K": 23.8, "600 K": 38.1, "1000 K": 50.0}, "isochoric_heat_capacity_J_per_K_mol_atoms": {"50 K": 5.1, "100 K": 10.0, "200 K": 15.4, "298 K": 18.4, "600 K": 22.4, "1000 K": 23.9}, "isochoric_specific_heat_at_298_K_J_per_g_K": 0.275, "mean_on_site_force_constant_N_per_m": {"Bi": 187, "B": 590, "O": 235}, "rms_displacement_along_one_axis_at_298_K_Å": {"Bi": 0.088, "B": 0.091, "O": 0.11}, "rms_displacement_along_one_axis_at_0_K_Å": {"Bi": 0.032, "B": 0.056, "O": 0.063}, "rms_displacement_by_axis_at_298_K_Å": {"Bi": {"a": 0.089, "b": 0.092, "c": 0.084}, "B": {"a": 0.089, "b": 0.1, "c": 0.082}, "O": {"a": 0.105, "b": 0.127, "c": 0.096}}}, "structure": {"cell": {"a": 11.14, "b": 6.635, "c": 11.083, "beta": 90.89}, "sites": [["Bi", "4e", 0.0036, 0.0769, 0.1585], ["Bi", "4e", 0.1565, 0.5639, 0.0199], ["Bi", "4e", 0.3053, 0.0489, 0.9908], ["Bi", "4e", 0.492, 0.0167, 0.3467], ["B", "4e", 0.2518, 0.2346, 0.7661], ["B", "4e", 0.2754, 0.7423, 0.2453], ["O", "4e", -0.0003, 0.6036, 0.8946], ["O", "4e", 0.1165, 0.5996, 0.5041], ["O", "4e", 0.1595, 0.678, 0.2206], ["O", "4e", 0.1783, 0.2299, 0.8665], ["O", "4e", 0.2123, 0.1847, 0.1586], ["O", "4e", 0.3127, 0.7119, 0.8604], ["O", "4e", 0.3524, 0.7449, 0.6481], ["O", "4e", 0.3645, 0.1568, 0.7828], ["O", "4e", 0.421, 0.1547, 0.5135]], "relaxed_in": "r²SCAN", "starting_structure": "a measured one from the Crystallography Open Database"}, "ground_state": {"method": "r²SCAN", "program": "dft", "energy_above_hull_meV_per_atom": 0, "magnetic_order": "none"}, "notes_on_the_results": {"notes": ["The zone's boundary is listed only where a wave doubles the cell. The softest mode there has 90% of its kinetic energy on Bi, and moves the atoms mostly along b. Bi moves furthest.", "The remaining notes are on the crystal's structure and ground state.", "The ground state's band edges weren't searched for again with spin–orbit coupling, so its gap with that may be too wide.", "Without spin–orbit coupling, a wide gap in r²SCAN of an oxide of Bi is typically within about 10% of the measured edge of absorption."]}, "run_times": {"this_property": ["r²SCAN single point, 409 runs: from 40 s (60 atoms, 32 k-points) to 8.1 min (120 atoms, 16 k-points) on 16 vCPUs, summing to 15 h.", "r²SCAN DFPT permittivity and Born charges with their ground state (60 atoms, 12 k-points, further k-points of its own for the field's response): 6 s on one H100 GPU.", "phonopy, phonon spectrum and thermal properties from given force constants (60 atoms): 56 s on 4 vCPUs (Intel Xeon).", "phonopy, phonon density of states from given force constants (60 atoms): 6 s on 4 vCPUs (Intel Xeon).", "phonopy, phonon dispersion from given force constants (60 atoms): 6 s on 4 vCPUs (Intel Xeon).", "Together these used 239 vCPU-hours and 6 s of an H100."]}}